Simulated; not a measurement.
{"series": "Adatoms on Mo(110) with Ge in a quarter of its top layer", "what_changes": "the adatom", "about": "These values are gathered from the members' own records, and the series may have further members that aren't given here. A pair of members is compared in the methods that have both. The methods disagree on it if two put it in opposite orders, each by more than any stated margin, and it's otherwise too close to tell if one is within that margin. Signs are counted likewise. A percentage is null where the mean size is within the margin. Agreement between methods doesn't show that they're right.", "quantities": [{"quantity": "barrier for hopping, in the easiest direction, in eV", "methods_and_checks": ["Plane-wave PAW in the DFT code. Sites and paths were searched on a learned potential that was corrected to each member's first method, and were converged in every semilocal one, while any hybrid's values are single points. A barrier for hopping is the highest saddle on the lowest route that was found from the adatom's lowest site to a copy of it, less that site's energy. On flat faces, mostly of metals, r²SCAN+rVV10's barriers have a median error of 26% against 87 measurements, which misses our mark of 20%. No strained, capped, alloyed or partly covered metal was among them."], "members": [{"member": "Co", "r²SCAN+rVV10": 0.545, "PBEsol": 0.648, "RPBE": 0.576}, {"member": "Cu", "r²SCAN+rVV10": 0.456, "PBEsol": 0.479, "RPBE": 0.461}, {"member": "Mo", "r²SCAN+rVV10": 0.854, "PBEsol": 0.896, "RPBE": 0.849}, {"member": "Ru", "r²SCAN+rVV10": 0.708, "PBEsol": 0.745, "RPBE": 0.661}, {"member": "W", "r²SCAN+rVV10": 1.063, "PBEsol": 1.057, "RPBE": 1.001}], "agreement": {"margin": 0.02, "all methods": {"on_each_member's_sign": {"agree": 5, "disagree": 0}, "on_each_pair's_order": {"agree": 10, "disagree": 0}}, "PBEsol against r²SCAN+rVV10": {"on_each_member's_sign": {"agree": 5, "disagree": 0}, "on_each_pair's_order": {"agree": 10, "disagree": 0}, "mean_difference": 0.0398, "mean_absolute_difference_as_percent_of_the_mean_size": 5.8, "mean_absolute_difference_in_changes_between_members_as_percent_of_their_mean_size": 15.6}, "RPBE against r²SCAN+rVV10": {"on_each_member's_sign": {"agree": 5, "disagree": 0}, "on_each_pair's_order": {"agree": 10, "disagree": 0}, "mean_difference": -0.0156, "mean_absolute_difference_as_percent_of_the_mean_size": 4.1, "mean_absolute_difference_in_changes_between_members_as_percent_of_their_mean_size": 15.6}}}, {"quantity": "barrier for exchange with a surface atom, in eV", "methods_and_checks": ["Plane-wave PAW in the DFT code. Sites and paths were searched on a learned potential that was corrected to each member's first method, and were converged in every semilocal one, while any hybrid's values are single points. In an exchange the adatom takes a surface atom's place, and that atom becomes the adatom. On flat faces, mostly of metals, r²SCAN+rVV10's barriers have a median error of 26% against 87 measurements, which misses our mark of 20%. No strained, capped, alloyed or partly covered metal was among them."], "members": [{"member": "Co", "r²SCAN+rVV10": 0.479, "PBEsol": 0.346, "RPBE": 0.394}, {"member": "Cu", "r²SCAN+rVV10": 0.721, "PBEsol": 0.745, "RPBE": 0.791}, {"member": "Ru", "r²SCAN+rVV10": 0.442, "PBEsol": 0.419, "RPBE": 0.422}, {"member": "W", "r²SCAN+rVV10": 0.42, "PBEsol": 0.374}], "agreement": {"margin": 0.02, "all methods": {"on_each_member's_sign": {"agree": 4, "disagree": 0}, "on_each_pair's_order": {"agree": 4, "disagree": 2}}, "PBEsol against r²SCAN+rVV10": {"on_each_member's_sign": {"agree": 4, "disagree": 0}, "on_each_pair's_order": {"agree": 4, "disagree": 2}, "mean_difference": -0.0445, "mean_absolute_difference_as_percent_of_the_mean_size": 11.0, "mean_absolute_difference_in_changes_between_members_as_percent_of_their_mean_size": 52.6}, "RPBE against r²SCAN+rVV10": {"on_each_member's_sign": {"agree": 3, "disagree": 0}, "on_each_pair's_order": {"agree": 2, "disagree": 1}, "mean_difference": -0.0117, "mean_absolute_difference_as_percent_of_the_mean_size": 10.7, "mean_absolute_difference_in_changes_between_members_as_percent_of_their_mean_size": 55.6}}}, {"quantity": "adsorption energy, in eV", "methods_and_checks": ["Plane-wave PAW in the DFT code. Sites and paths were searched on a learned potential that was corrected to each member's first method, and were converged in every semilocal one, while any hybrid's values are single points. An adsorption energy is from the clean slab and the free atom, and is negative where the atom binds. Against 26 measured adsorption energies of metal atoms, nearly all on metals, r²SCAN+rVV10's median error is 26% (0.53 eV; always guessing the measured median gives 15%), and it binds too strongly in 21. That misses our mark of 10%."], "members": [{"member": "Co", "r²SCAN+rVV10": -3.783, "PBEsol": -4.732, "RPBE": -3.451}, {"member": "Cu", "r²SCAN+rVV10": -3.42, "PBEsol": -3.441, "RPBE": -2.665}, {"member": "Mo", "r²SCAN+rVV10": -4.059, "PBEsol": -5.205, "RPBE": -3.992}, {"member": "Ru", "r²SCAN+rVV10": -5.42, "PBEsol": -6.468, "RPBE": -5.012}, {"member": "W", "r²SCAN+rVV10": -5.609, "PBEsol": -6.492, "RPBE": -5.223}], "agreement": {"margin": 0.02, "all methods": {"on_each_member's_sign": {"agree": 5, "disagree": 0}, "on_each_pair's_order": {"agree": 10, "disagree": 0}}, "PBEsol against r²SCAN+rVV10": {"on_each_member's_sign": {"agree": 5, "disagree": 0}, "on_each_pair's_order": {"agree": 10, "disagree": 0}, "mean_difference": -0.809, "mean_absolute_difference_as_percent_of_the_mean_size": 18.2, "mean_absolute_difference_in_changes_between_members_as_percent_of_their_mean_size": 40.1}, "RPBE against r²SCAN+rVV10": {"on_each_member's_sign": {"agree": 5, "disagree": 0}, "on_each_pair's_order": {"agree": 10, "disagree": 0}, "mean_difference": 0.39, "mean_absolute_difference_as_percent_of_the_mean_size": 8.7, "mean_absolute_difference_in_changes_between_members_as_percent_of_their_mean_size": 24.1}}}]}